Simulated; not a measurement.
{"formula": "Na6AmO6", "space_group": "R-3", "property": "orbital make-up of the electronic states", "method": {"name": "r²SCAN, with Löwdin's projections of the states", "program": "our DFT code", "known_error": "In our tests on 61 crystals, our DFT code and VASP agreed within 0.05 eV on a centre and 1 point on a share nine times in ten, but another choice of orbitals often changes a share by 10 to 60% of itself, and typically moves a centre by 0.1 eV, or by 0.3 for an early metal's d and 0.7 for a metal's p."}, "notes": ["Our DFT code projects the states on free atoms' orbitals, made orthogonal by Löwdin's method, and our own script averages over energy, so counts and shares are approximate.", "A shell's centre is the mean energy of the middle 80% of its filled states, over all its element's atoms, and its marks are the means around their 10% and 90% points. Its count includes its share of the bonds, so a formally empty shell has one too.", "What a shell has below the lowest energy that is counted, as in the 2s bands of N, O and F, is left out, so its count can be short.", "Energies are from the valence-band top, and states are counted down to −12 eV. A shell may have gaps between its marks, so its centre is a mean and needn't be a level. Weight in a distant band can pull a mark far out, and the centre too.", "In reality the 5f states of Am are much changed by spin–orbit coupling and by correlation, which are left out, so their figures are only a rough guide.", "The shares of the highest filled and the lowest empty state are means over any states that are degenerate with them. Those within 0.3 eV can differ, since a flatter band nearby can outweigh that state.", "The rest of the states lies in shells that aren't named, such as most elements' outer s, or in no orbital, as between the atoms. Most metals' empty p shells aren't projected on, so their neighbours' counts and shares take in part of that weight.", "The d shell of Am is wide enough to take in part of the neighbours' states, so its weight in the filled states can be too high.", "The remaining notes are on the crystal's structure and ground state.", "Nearly all the compounds of Am from which the hull is built are copies of like elements' compounds, so a missing competing phase is likelier than usual.", "A partly filled 5f shell has several states in r²SCAN, and a calculation can end in one that is up to 0.1 eV per atom above the lowest, with another gap and another ranking of the magnetic orders. In our tests against measurement, r²SCAN bound trivalent americium too weakly, by about 0.8 eV for each Am atom, and tetravalent by 0.4. So it can make americium divalent where it really isn't.", "r²SCAN puts the filled 5f levels of americium too high and the empty ones too low, so the real gap may be much wider than r²SCAN's, as it was by 1.5 to 2 eV in our tests of three dioxides.", "r²SCAN can choose the wrong magnetic order, or give one to a crystal that really has none."], "caution": "The crystal's structure or ground state is in some doubt; see the notes after the results.", "values": {"filled_shells": {"Am 6d": {"electrons_per_atom": 1.7, "centre_eV": -3.14, "lower_mark_eV": -3.5, "upper_mark_eV": -2.6}, "Am 5f": {"electrons_per_atom": 5.8, "centre_eV": -1.69, "lower_mark_eV": -2.8, "upper_mark_eV": -0.1}, "O 2p": {"electrons_per_atom": 4.9, "centre_eV": -2.03, "lower_mark_eV": -3.3, "upper_mark_eV": -0.9}}, "shares_within_0.3_eV_of_the_valence_band_top_percent": {"Am 5f": 51, "O 2p": 45, "the rest": 4}, "shares_within_0.3_eV_of_the_conduction_band_bottom_percent": {"Am 5f": 68, "O 2p": 28, "the rest": 3}, "shares_of_the_highest_filled_state_percent": {"Am 5f": 49, "O 2p": 48, "the rest": 3}, "shares_of_the_lowest_empty_state_percent": {"Am 5f": 72, "O 2p": 24, "the rest": 4}}, "structure": {"cell": {"a": 9.038, "c": 7.587}, "sites": [["Na", "18f", 0.0447, 0.2609, 0.6696], ["Am", "3a", 0, 0, 0], ["O", "18f", 0.0477, 0.2077, 0.1609]], "relaxed_in": "r²SCAN", "starting_structure": "a guess, made by putting other elements into another crystal's structure, with its cell estimated from like compounds, by learned potentials and a fit to DFT's volumes"}, "ground_state": {"method": "r²SCAN", "program": "our DFT code", "energy_above_hull_meV_per_atom": 0, "magnetic_order": "antiferromagnetic", "kind_of_order_is_decided_in_this_method": false}, "notes_on_the_results": {"notes": ["The remaining notes are on the crystal's structure and ground state.", "The ground state's moments on americium are the spins alone, without the orbital moments that spin–orbit coupling brings. The real moments on americium, and their order, may be quite different, or they may vanish.", "The magnetic order is undecided, since the lowest states are too close to rank with confidence.", "In its magnetic order, a distortion strains the crystal by up to 0.2% and shifts atoms by up to 0.01 Å, which is averaged out in the structure that is given."]}, "run_times": {"this_property": ["Our DFT code, r²SCAN single point with density of states (26 atoms, 108 k-points, 500-point k-mesh for the density of states, spin-polarised): 4.6 min on 16 vCPUs (Intel Xeon)."]}}